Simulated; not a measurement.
{"formula": "NiH2I2", "space_group": "C2/m", "property": "altermagnetism and spin splitting", "method": {"name": "r²SCAN+U+rVV10 (U = 2.4 eV on Ni)", "program": "dft", "known_error": "Its classing of a given order agreed with a second analysis for all 137 antiferromagnets in our tests, so it is as sure as the calculated order and structure."}, "notes": ["These values belong to the calculated collinear order, which may well not be the real one, and another order would have others.", "The values leave out spin–orbit coupling.", "The remaining notes are on the crystal's structure and ground state.", "In our tests on five chlorides and bromides, the gap in r²SCAN with a U was up to 1.5 eV too narrow.", "With spin–orbit coupling a gap in r²SCAN+U+rVV10 is usually too narrow, so it needn't be nearer the real one than the gap without.", "r²SCAN+U+rVV10 can choose the wrong magnetic order, or give one to a crystal that really has none."], "caution": "The crystal's structure or ground state is in some doubt; see the notes after the results.", "values": {"is_altermagnet": false, "largest_spin_moment_within_a_sphere_μB": 1.52}, "structure": {"cell": {"a": 6.827, "b": 3.941, "c": 8.963, "beta": 90.55}, "sites": [["Ni", "2a", 0, 0, 0], ["H", "4i", 0.0441, 0, 0.5248], ["I", "4i", 0.3314, 0, 0.8267]], "relaxed_in": "r²SCAN+U+rVV10 (U = 2.4 eV on Ni)", "starting_structure": "a calculated one from the Alexandria database"}, "ground_state": {"method": "r²SCAN+U+rVV10", "program": "dft", "energy_above_hull_meV_per_atom": 16, "magnetic_order": "antiferromagnetic"}, "notes_on_the_results": {"notes": ["In the calculated order, spins are opposed in 1/3 of the Ni–Ni pairs at 3.94 Å. The real crystal's pattern can be another.", "It isn't an altermagnet, since a translation takes one spin's atoms to the other's, which makes the two spins' bands the same at every k-point. None of the orders that were searched is one.", "The remaining notes are on the crystal's structure and ground state.", "A non-collinear magnetic order, of which none was calculated, is likely to be lower."]}}